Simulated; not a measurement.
{"formula": "Mg5Cu2Ga5", "space_group": "C2/m", "property": "electric field gradients and quadrupole couplings", "method": {"name": "r²SCAN", "program": "dft", "known_error": "In our tests on 74 crystals, 83 quadrupole couplings of various elements lay typically 10% from the measured ones, and within 25% four times in five, though small ones can be far off."}, "notes": ["The gradients are for atoms at rest. Vzz is the tensor's principal value of largest size. A coupling is the size of eQVzz/h, for the isotope's tabulated quadrupole moment Q (Stone, IAEA, INDC(NDS)-0833, 2021). A site's number counts its element's sites in the structure's order."], "caution": "Some of these results are doubtful; see the notes after them.", "values": {"sites": {"Mg1": {"Vzz_1e21_V_per_m2": 1.33, "asymmetry": 0.4, "isotope": "25Mg", "quadrupole_coupling_size_MHz": 6.39, "highest_NQR_line_MHz": 1.86}, "Mg2": {"Vzz_1e21_V_per_m2": -0.59, "asymmetry": 0.17, "isotope": "25Mg", "quadrupole_coupling_size_MHz": 2.84, "highest_NQR_line_MHz": 0.846}, "Mg3": {"Vzz_1e21_V_per_m2": -1.03, "asymmetry": 0.6, "isotope": "25Mg", "quadrupole_coupling_size_MHz": 4.96, "highest_NQR_line_MHz": 1.4}, "Cu": {"Vzz_1e21_V_per_m2": 2.38, "asymmetry": 0.08, "Vzz_axis": "at 82° to its shortest bond (to Ga)", "isotope": "63Cu", "quadrupole_coupling_size_MHz": 12.7, "highest_NQR_line_MHz": 6.35}, "Ga1": {"Vzz_1e21_V_per_m2": -5.45, "asymmetry": 0.51, "isotope": "69Ga", "quadrupole_coupling_size_MHz": 22.5, "highest_NQR_line_MHz": 11.7}, "Ga2": {"Vzz_1e21_V_per_m2": 10.8, "asymmetry": 0.74, "isotope": "69Ga", "quadrupole_coupling_size_MHz": 44.7, "highest_NQR_line_MHz": 24.3}, "Ga3": {"Vzz_1e21_V_per_m2": -5.5, "asymmetry": 0.97, "isotope": "69Ga", "quadrupole_coupling_size_MHz": 22.8, "highest_NQR_line_MHz": 13.1}}}, "structure": {"cell": {"a": 14.01, "b": 4.235, "c": 9.393, "beta": 130.74}, "sites": [["Mg", "2a", 0, 0, 0], ["Mg", "4i", 0.1115, 0, 0.4134], ["Mg", "4i", 0.1791, 0, 0.8257], ["Cu", "4i", 0.3494, 0, 0.7696], ["Ga", "2d", 0, 0.5, 0.5], ["Ga", "4i", 0.2629, 0, 0.3168], ["Ga", "4i", 0.4409, 0, 0.1426]], "relaxed_in": "r²SCAN", "starting_structure": "a calculated one from the Alexandria database"}, "ground_state": {"method": "r²SCAN", "program": "dft", "energy_above_hull_meV_per_atom": 62, "magnetic_order": "none"}, "notes_on_the_results": {"notes": ["By Löwdin's projections, Cu's d orbitals hold 9.76 electrons, and dxy + dx²−y² − (dxz + dyz)/2 − dz² is −0.04, with z along the axis of Vzz. These counts move charge from anions to cations, so they compare only between sites with like neighbours, and to about 0.03 electron. A positive imbalance makes Vzz more positive, but uneven p orbitals, which aren't counted, often outweigh it.", "At Mg1, Mg2, Mg3, Ga1, Ga2 and Ga3, a coarser mesh of k-points may change the gradient by up to a quarter, or by 0.04 × 10²¹ V/m² where it is small.", "Where the asymmetry is near 1, Vzz's sign and axis say little."]}, "run_times": {"this_property": ["r²SCAN single point with electric field gradients, 2 runs (12 atoms): 16 s (432 k-points) and 26 s (1,029 k-points) on 16 vCPUs (AMD EPYC).", "r²SCAN single point (12 atoms, 432 k-points): 24 s on 16 vCPUs (AMD EPYC).", "Together these used 18 vCPU-minutes."]}}